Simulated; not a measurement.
{"formula": "MgCoBO4", "space_group": "Pnma", "property": "point defect", "of": {"defect": "O vacancy", "site": ["O", "4c", 0.0532, 0.25, 0.7426]}, "method": {"name": "r²SCAN supercell at one k-point, searched from several starting structures in PBEsol, corrected for its size, and set against HSE06's band edges", "program": "VASP 6.6.1, with our DFT code for the band edges and the permittivity, our DFT code for the search for higher spins, and pydefect 0.10.1 for the correction", "known_error": "Seven anion vacancies' levels were 0.6 eV from measured ones on average; formation energies were 0.5 eV off for Schottky and Frenkel pairs, nearly all in halides, and a like calculation of neutral oxygen vacancies was 0.8 eV off."}, "notes": ["O₂ is taken as no richer than at 1000 K and 1 bar, and all else is at 0 K.", "The remaining notes are on the crystal's structure and ground state.", "The gap in r²SCAN is typically 20 to 30% too narrow, by our tests."], "caution": "Some of these results are doubtful; see the notes after them.", "structure": {"cell": {"a": 9.837, "b": 5.682, "c": 4.319}, "sites": [["Mg", "4c", 0.2264, 0.25, 0.4898], ["Co", "4a", 0, 0, 0], ["B", "4c", 0.414, 0.25, 0.9151], ["O", "4c", 0.0532, 0.25, 0.7426], ["O", "4c", 0.4173, 0.25, 0.2526], ["O", "8d", 0.1501, 0.5398, 0.2782]], "relaxed_in": "r²SCAN", "starting_structure": "a guess, made by putting other elements into another crystal's structure, and relaxing or resizing it with learned potentials"}, "values": {"host_band_gap_eV": 4.4, "stable_charges": null, "transition_levels": [{"charges": "+2/+1", "above_valence_band_eV": null, "below_conduction_band_eV": null}, {"charges": "+1/0", "above_valence_band_eV": 2.54, "below_conduction_band_eV": 1.86}], "formation_energy_with_fermi_level_at_valence_band_top_eV": {"+2": null, "+1": 0.27, "0": 2.81}, "formation_energy_with_fermi_level_in_mid_gap_eV": 2.47, "growth_for_these_energies": {"favours_the_defect": "most", "chemical_potentials_from_elements_at_0_K_eV": {"O": -1.48}, "in_equilibrium_with": ["solid Mg₂B₂O₅ from the Materials Project", "solid Co₃O₄ from the Materials Project"]}, "opposite_growth": {"chemical_potentials_from_elements_at_0_K_eV": {"O": -1.1}, "in_equilibrium_with": ["O₂ gas at 1000 K and 1 bar"], "adds_to_formation_energy_eV": 0.38}, "unpaired_electrons": {"+2": null, "+1": 1, "0": 0}, "capture_of_a_carrier": {"charge_before": 0, "captures": "hole", "zero_phonon_line_eV": 2.54, "relaxation_energy_eV": 0.68, "mean_phonon_energy_meV": 66, "huang_rhys_factor": null, "classical_barrier_to_nonradiative_capture_eV": null, "emission_peak_if_radiative_eV": 1.86, "emission_width_at_300_K_eV": 0.54}}, "ground_state": {"method": "r²SCAN", "program": "our DFT code", "energy_above_hull_meV_per_atom": 0, "magnetic_order": "none"}, "notes_on_the_results": {"notes": ["Charges from +2 to 0 were calculated, in a supercell of 112 atoms whose images lie 10.3 Å apart. There, at one mean-value k-point, away from Γ, VASP relaxed six defect structures with PBEsol, and then, with r²SCAN, the best at each charge that the defect held. A relaxation stops, often at its first step in the second functional, once it is predicted to gain under 4 meV more in the first or 8 meV in the second, and that gain is counted. One that runs out of steps may have up to 50 meV left. The size correction (after Kumagai and Oba) uses a static permittivity of 6.6 to 9.0 by axis. Of three sites it is on the one that is lowest at a charge of +2, by 0.29 and 0.86 eV in PBEsol. Its other charges were started only there, and on another site its levels may differ.", "Aligned by the mean electrostatic potential, HSE06's valence-band top lies 1.58 eV below r²SCAN's, and its conduction-band bottom 0.76 eV above r²SCAN's, whose gap is 2.07 eV with the supercell's settings. Unless it is said below, a deep level stays put while those edges move, so its depth changes by that edge's shift.", "At a charge of +2, with two unpaired electrons and 81% of the atoms' spin on one Co, its nearest B (at first 1.53 Å away) moves about 0.35 Å outwards. At a charge of +1, with one unpaired electron and 76% of the atoms' spin on two Co, its nearest B (at first 1.53 Å away) moves about 0.4 Å outwards. At a charge of 0, its nearest B (at first 1.53 Å away) moves about 0.25 Å outwards.", "Where a closed shell's last filled and first empty orbitals lay close in energy and were at least partly localised, our DFT code relaxed it in r²SCAN both without spin and as a triplet. For the charge of +2, where they lay 0.25 eV apart, the triplet was then relaxed in VASP too, and there it lies 0.17 eV lower than the closed shell, and so takes its place. The same test on that triplet gave a quintet, which lies 0.18 eV higher than the triplet. No state with opposed spins and no net moment was sought.", "At a charge of 0 the defect can capture a hole from the valence-band top, which frees 2.54 eV. The atoms then move, by 1.5 amu^½ Å in mass-weighted distance, and give 0.68 eV to phonons, so the emission peaks at 1.86 eV. Of that relaxation, 0.21 eV is the correction for the cell's size, mostly for the ions' polarisation beyond it. The motion and its forces are only those within the cell. By the forces that set off that motion, the phonons' mean energy is 66 meV. That makes the band 0.50 eV wide at half its height in the cold, and 0.54 eV at 300 K. The classical barrier to capture and the Huang–Rhys factor are too sensitive to the small forces that were left on the initial structure to be given. Any error in HSE06's gap passes into these energies. Stiff modes rule the phonons' mean energy, so a Huang–Rhys factor made from it would be a lower bound. The hole is taken from its band's edge, though by this method it first traps itself in this crystal, by 0.47 eV, which would lower the zero-phonon line by as much. In our tests in GaN, this method's emission peaks were 0.15 to 0.9 eV too low.", "No run was made at a negative charge, since the search stops where PBEsol shows no level of the defect's own for more electrons, so such a state isn't ruled out.", "This method gives each carrier all of its band edge's move from r²SCAN to HSE06, or none of it, though a carrier may really take a part. Carriers that several atoms near the defect share are given none, which may leave the calculated state too low at a charge of +2. So the energy at a charge of +2 turns on that, and isn't settled. That leaves the list of stable charges and the level (+2/+1) unsettled.", "A separate search, for the crystal's doping limits, found this defect lower at a charge of +2, though perhaps on another site. So a stable charge or a level may be missing or wrong here.", "These numbers aren't settled, and are only for information. Counted from the valence-band top, the runs put the level (+2/+1) at 1.10 eV.", "Each charge's spin was chosen at a k-point that splits degenerate levels, and in PBEsol unless another came close there or a triplet was run as above, so a higher one may be the true one. The host's Co may turn high-spin beside a defect, which wasn't sought, so lower states may have been missed. HSE06 may make the gap of a non-magnetic compound of Co far too wide, as it does pyrite's by over 1 eV, so levels may lie nearer one edge or both than is given. The edges' error also passes into the formation energies of charged states, and of those with a shallow or localised carrier.", "At some charges this defect may have a lower structure than the one that is described here, on this site or another. So the values that this is likeliest to change aren't given, and the others are for the structures that were found."]}, "run_times": {"this_property": ["Our DFT code, r²SCAN single point (28 atoms, 40 k-points): 10 s on 4 vCPUs (Intel Xeon).", "Our DFT code, HSE06 single point with band energies (28 atoms, 48 k-points, bands at 2 k-points): 2.0 min on 16 vCPUs (Intel Xeon).", "Our DFT code, r²SCAN single point with band energies (28 atoms, 105 k-points, bands at 4 k-points): 15 s on 4 vCPUs (Intel Xeon).", "Our DFT code, r²SCAN DFPT Γ-point phonons, permittivity and Born charges with their ground state (28 atoms, 60 k-points, further k-points of its own for the field's response): 1.7 min on 16 vCPUs (Intel Xeon).", "pydefect, finite-size charge corrections, 12 runs: 2 to 4 s each on 4 vCPUs, summing to 32 s.", "Our DFT code, r²SCAN relaxation of a supercell's atoms, to compare its spins, 4 runs (111 atoms, 1 k-point): from 2.1 min (2 steps) to 17 min (spin-polarised, 4 steps) on 4 vCPUs (Intel Xeon), summing to 35 min.", "Its runs, timed or not, include those on the perfect crystal, and any on an element, but not those behind its hull of competing phases."]}}